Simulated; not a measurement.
{"step": "cyclo[C(CH2)CHCHCHCHCH]* + O* → cyclo[C(CH)CHCHCHCHCH]* + OH*", "face": "Mo(110)", "about": "Part of a network of reactions for the thermal atomic layer deposition of Mo on itself. The slab was cut from the crystal at rev-vdW-DF2's lattice (a = 3.149 Å), and is 6.7 Å thick, with its lowest 50% of atoms held. In rev-vdW-DF2's tests of this slab with Cl, CO and an adatom, a finer k-mesh than the energies' moved an energy of adsorption by up to 0.03 eV (1.5%), a wider cell (where the site was the same) by 0.02 eV (0.8%), and more held layers by 0.02 eV (0.9%), where the percentages are of those energies' mean size. ", "method": "Plane-wave PAW DFT in our DFT code. rev-vdW-DF2 made the structures and vibrations, from starts that learned potentials proposed, and r²SCAN+rVV10, optB88-vdW and RPBE are single points on those structures. optB88-vdW is close kin to rev-vdW-DF2, so their agreement shows little, and RPBE has no dispersion, so it binds large fragments too weakly. A star marks what is adsorbed. Each fragment is alone in its cell on a clean face, where a film that grows is crowded and rough. Energies are electronic, with no zero-point energy unless they say so. The slab is Mo64, with its lowest 32 atoms held, in a cell of 1.12 nm² by 22.5 Å, with a dipole correction. Its k-mesh is 2×2 shifted for structures and 3×3 for energies, which are extrapolated from a Gaussian smearing of 0.2 eV. Each energy had a search for lower electronic states. rev-vdW-DF2's also tested for a magnet, and the other methods have spin only where it found one. Wavenumbers are with the slab held still, so by the reduced mass the stretch of a bond to one of its atoms is too low, by up to about half where that atom is much the lighter. Reactants and products are each at their lowest found, and apart, from runs that aren't among those timed here. Atoms count as bonded within 1.22 times the sum of their covalent radii plus 0.1 Å, and hollows of different stacking aren't told apart.", "search": "The learned potential PET-MAD began 18 scans and 40 guesses with the bonds half made, and refined the lowest, which it also tried at 24 other places. Another learned potential climbed from 32 copies of the lowest tops. DFT tried 3 of the lowest paths, and a lower one may exist. Moves between sites and conformers are taken to be faster than the step. One calculator jumped between all these structures, which is the likely cause of any warning on its trajectory's energy.", "known_errors": ["Against 15 barriers of small molecules on Ru, Rh, Ir and NiAl, derived from measurements (three are those of functionals that match molecular beams, one of them RPBE), the mean absolute error was 0.41 eV (46% of the mean size) in rev-vdW-DF2, 0.50 (55%) in r²SCAN+rVV10, 0.35 (39%) in optB88-vdW and 0.16 (18%) in RPBE. On average rev-vdW-DF2 put the 7 from the gas 0.56 eV (77%) too low, the 5 splittings on the surface 0.29 eV (31%) too low and the 3 recombinations 0.28 eV (22%) too high. In rev-vdW-DF2, 29 differences between them of over 0.2 eV (0.87 on average) were 58% off, and 86% had the right sign. So rev-vdW-DF2 missed our pass mark (0.2 eV and 25%, with differences under 50% off and 85% right in sign). RPBE met it. Trends between faces are barely tested. No measured case had a halogen, a precursor or a large ligand, or was on Mo or a silicide.", "A random 162 steps were searched again on PET-MAD alone, about three times as hard and from another seed. In rev-vdW-DF2 its top was over 0.1 eV lower (about 14% of a typical barrier) in 24, and that much higher in 11. Only 10 of the lower ones were converged saddles that lead to the products, and those were at most 0.5 eV lower.", "As a test of the program alone, VASP made r²SCAN+rVV10 single points on the same structures for 1099 steps of smaller fragments without spin. Its barriers differed from our DFT code's by a mean 0.004 eV (0.6% of their mean size), and by at most 0.03."], "outcome": "The top is a saddle that was converged on DFT's forces, with a negative curvature along its mode. DFT relaxations from its two sides gave the structures before and after it. Those could stop at 0.05 eV/Å, so either may be a shelf and no true minimum.", "top_above_the_reactants_eV": {"rev-vdW-DF2": 1.49, "r²SCAN+rVV10": 1.57, "optB88-vdW": 1.57, "RPBE": 1.58, "range": "0.09 eV, 6% of their mean size (0.08 eV without RPBE)"}, "reaction_energy_eV": {"rev-vdW-DF2": 0.99, "r²SCAN+rVV10": 1.02, "optB88-vdW": 1.03, "RPBE": 1.05, "range": "0.06 eV, 6% of their mean size (0.04 eV without RPBE)", "signs": "agree"}, "rates": {"about": "By transition-state theory, at kT/h over the highest in free energy of the top and the two sides, with no tunnelling, diffusion or count of equivalent paths. Where two fragments meet, a constant is per site, and is to be multiplied by both coverages. The adsorbate's atoms vibrate harmonically on a rigid slab, with imaginary modes and those under 50 cm⁻¹ raised to that, which understates the entropy of what is loosely bound.", "°C": [200, 300, 400], "forward": {"rev-vdW-DF2_zero_point_change_to_the_top_eV": -0.14, "rev-vdW-DF2_prefactor_over_the_top_at_300_°C_per_s": "3.2e+12", "log10_rate_constant_per_s": {"rev-vdW-DF2": [-1.9, 0.7, 2.5], "r²SCAN+rVV10": [-2.8, -0.1, 1.8], "optB88-vdW": [-2.8, -0.1, 1.8], "RPBE": [-2.9, -0.2, 1.7], "range": [1.0, 0.9, 0.8], "range_without_RPBE": [0.9, 0.8, 0.7]}}, "backward": {"rev-vdW-DF2_zero_point_change_to_the_top_eV": -0.12, "rev-vdW-DF2_prefactor_over_the_top_at_300_°C_per_s": "5.2e+12", "log10_rate_constant_per_s": {"rev-vdW-DF2": [8.6, 9.4, 9.9], "r²SCAN+rVV10": [8.0, 8.9, 9.4], "optB88-vdW": [8.1, 8.9, 9.5], "RPBE": [8.3, 9.1, 9.7], "range": [0.6, 0.5, 0.5], "range_without_RPBE": [0.6, 0.5, 0.5]}}}, "in_rev-vdW-DF2": {"apart": {"cyclo[C(CH2)CHCHCHCHCH]*": "C to 3 Mo (×2); C to 1 Mo (×3); C to 2 Mo (×2)", "O*": "O to 3 Mo", "cyclo[C(CH)CHCHCHCHCH]*": "C to 3 Mo; H to 1 Mo; C to 1 Mo (×4); C to 2 Mo (×2)", "OH*": "O to 3 Mo"}, "along_the_path": {"before": {"eV_against_the_top_on_the_structures_mesh": -1.41, "parting_C1–H2_Å": 1.11, "forming_H2–O15_Å": 2.67, "bonded": "C to 2 Mo (×3); C to 1 Mo (×3); C to 3 Mo; O to 3 Mo"}, "top": {"eV_against_the_top_on_the_structures_mesh": 0.0, "parting_C1–H2_Å": 1.56, "forming_H2–O15_Å": 1.24, "bonded": "C to 3 Mo; H to 1 Mo (×2); C to 1 Mo (×4); C to 2 Mo (×2); O to 3 Mo"}, "after": {"eV_against_the_top_on_the_structures_mesh": -0.51, "parting_C1–H2_Å": 3.03, "forming_H2–O15_Å": 0.97, "bonded": "C to 3 Mo; H to 1 Mo; C to 1 Mo (×3); C to 2 Mo (×3); O to 3 Mo"}}, "at_the_top": {"bonds_to_the_slab_Å": {"C1–Mo(s)": [2.21, 2.31, 2.44], "H2–Mo(s)": [1.99], "H3–Mo(s)": [2.15], "C4–Mo(s)": [2.14], "C5–Mo(s)": [2.4], "C7–Mo(s)": [2.21], "C9–Mo(s)": [2.56, 2.57], "C11–Mo(s)": [2.33], "C13–Mo(s)": [2.44, 2.46], "O15–Mo(s)": [2.11, 2.13, 2.21]}, "own_bonds_Å": {"C1–H3": 1.14, "C1–C4": 1.48, "C4–C5": 1.46, "C5–C7": 1.47, "C7–C9": 1.45, "C9–C11": 1.44, "C4–C13": 1.46, "C11–C13": 1.46, "H2–O15": 1.24}, "bader_charge_e": -2.31, "bader_charges_e": {"C1": -0.63, "C4": -0.12, "C5": -0.22, "C7": -0.19, "C9": -0.17, "C11": -0.18, "C13": -0.25, "O15": -1.12}, "work_function_eV": {"clean": 4.84, "with_it": 4.21}, "d_band_centre_of_the_bonded_atoms_when_clean_eV": -0.21, "largest_move_of_a_slab_atom_Å": 0.19, "wavenumbers_cm-1": "1472i 138 142 212 229 290 313 318 363 406 449 455 502 532 541 555 652 688 701 745 786 819 845 864 894 943 969 1058 1070 1098 1116 1149 1207 1296 1304 1321 1355 1375 1471 2521 2813 2857 3057 3064 3077", "structure_Å": "C1 0.00 0.00 1.65; H2 -1.54 0.10 1.86; H3 0.00 -1.08 2.03; C4 1.21 0.70 2.15; C5 2.47 -0.03 2.09; H6 2.43 -1.11 2.33; C7 3.76 0.64 2.32; H8 4.52 0.11 2.90; C9 3.78 2.09 2.33; H10 4.66 2.57 2.77; C11 2.57 2.86 2.25; H12 2.53 3.82 2.77; C13 1.31 2.15 2.01; H14 0.37 2.71 2.22; O15 -2.67 -0.14 1.41; Mo(s) -0.17 -1.81 0.01; Mo(s) -1.26 0.86 0.04; Mo(s) 1.48 0.72 0.03; Mo(s) 4.31 0.78 0.18; Mo(s) 3.35 3.28 0.09; Mo(s) 0.56 3.37 0.01; Mo(s) -2.94 -1.77 0.09; Mo(s) -3.98 0.86 0.05"}}, "run_times": ["a search for a fragment's poses with the learned potential PET-MAD (78 atoms): 484 s on 16 vCPUs (AMD EPYC).", "a search for a step's saddles with the learned potential PET-MAD (79 atoms): 882 s on 16 vCPUs (Intel Xeon).", "rev-vdW-DF2 search for a saddle and its ends in our DFT code, with the learned potential PET-MAD choosing the steps, 2 runs (79 atoms): 483 to 1,719 s each on 16 vCPUs (AMD EPYC, Intel Xeon).", "rev-vdW-DF2 relaxation of a slab in our DFT code (64 atoms): 29 s on 16 vCPUs (AMD EPYC).", "rev-vdW-DF2 single point on a slab in our DFT code, with a search for lower electronic states, 3 runs (64 to 79 atoms): 19 to 378 s each on 16 vCPUs (AMD EPYC, Intel Xeon).", "r²SCAN+rVV10 single point on a slab in our DFT code, with a search for lower electronic states, 2 runs (64 to 79 atoms): 123 to 140 s each on 16 vCPUs (AMD EPYC).", "optB88-vdW single point on a slab in our DFT code, with a search for lower electronic states, 2 runs (64 to 79 atoms): 37 to 79 s each on 16 vCPUs (AMD EPYC, Intel Xeon).", "RPBE single point on a slab in our DFT code, with a search for lower electronic states, 2 runs (64 to 79 atoms): 32 to 60 s each on 16 vCPUs (AMD EPYC, Intel Xeon).", "searches for saddles and their ends with a learned potential, and not DFT (79 atoms): 18 s on one shared H100.", "rev-vdW-DF2 force constants of an adsorbate by finite differences in our DFT code, 3 runs (79 atoms): 522 to 910 s each on 16 vCPUs (AMD EPYC, Intel Xeon)."]}